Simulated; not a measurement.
{"property": "adsorption energy", "adsorbate": "H2O2", "adsorbate_name": "hydrogen peroxide", "adsorbate_formula": "H2O2", "surface": "bare Ir(111)", "series": ["Adsorption of oxidants on bare Ir(111), changing the oxidant", "Adsorption of H2O2 on the close-packed faces of bare metals, changing the metal"], "definition": "The energy of the slab with one adsorbate, less those of the relaxed clean slab and the free adsorbate, so that a negative one means binding. It has no zero-point, thermal or spin–orbit term.", "method": "Plane-wave PAW DFT, with a dipole correction and Gaussian smearing of 0.2 eV, extrapolated to none. r²SCAN+rVV10 relaxed the slabs at a cutoff of 570 eV with a shifted 2×2 mesh, and their energies are single points with a shifted 3×3 mesh. rev-vdW-DF2, vdW-DF2 and RPBE each relaxed the lowest structure and its references again, with no search of its own (so a looser form may be lower in it) and with the slab scaled to its own lattice, at 510 eV (570 for vdW-DF2). The free adsorbate is in a box, at Γ with 0.01 eV of smearing. The DFT code's cutoffs are the middle of a smooth edge, and its single points have its search for lower electronic states. The slab's runs have no spin.", "slab": "The slab was cut from the bulk crystal, with 4 atomic layers. The lowest 2 are held at the bulk's places. Its cell has 64 Ir, and one adsorbate on one side, which is 0.98 per nm².", "search": "The learned potential PET-MAD with D3 and another learned potential proposed poses from 208 starts and 48 further moves. DFT took a few steps in 9 trials, and went on to relax 4. The search was for the whole molecule, and didn't look for its reactions, whose products may lie much lower. Starts were put in contact, so a barrier may lie between the gas and a structure here.", "known_errors": "Against 16 measured energies of NH₃ and small organic molecules on Cu, Ag, Au and Pt, r²SCAN+rVV10 failed our check. It missed them by 0.22 eV on average (31% of their mean), always binding too strongly, and changes between like cases by 0.22 eV (42%). The other methods' errors in the energies were 11% in rev-vdW-DF2, 34% in vdW-DF2 and 55% in RPBE (4 cases). Against the RPA on its own structures, on Cu, Ru, Mo and TiN, r²SCAN+rVV10 bound molecules more strongly by 0.42 eV on average (44%, in 38 cases), and atoms and radicals by 0.45 eV (12%, in 17). rev-vdW-DF2 did so by 21% and 13%. In 70 random cases, two searches that were at least as thorough as this one differed by over 0.05 eV in five (by up to 1.2 eV, or about 50%), and in a sixth only one of them found a minimum with the molecule whole. So a lower structure is missed in a few per cent or more. In 25 cases, 1.3 to 2 times the area moved the energy by 0.02 eV on average (1%), and 0.19 at most. On ten metallic faces two more held layers moved CO's and O's energies by 0.06 eV on average (2%), and by 0.13 at most. ", "adsorption_energy_eV": {"r²SCAN+rVV10": -0.79, "rev-vdW-DF2": -0.63, "vdW-DF2": -0.43, "RPBE": -0.11}, "agreement": "The 4 functionals agree on the sign. They span 0.68 eV, or 86% of r²SCAN+rVV10's value.", "lower_product_from_another_start": {"about": "So in r²SCAN+rVV10 the whole adsorbate is at best metastable. The barrier to this wasn't calculated and may be high, and other products may lie lower.", "binding": "It is split into H2O (bonded to the surface's Ir) and O (bonded to the surface's Ir). Within the adsorbate 1 O–O and 1 O–H bonds opened and 1 O–H bond formed.", "energy_from_the_same_zero_eV": {"r²SCAN+rVV10": -3.6, "rev-vdW-DF2": -3.28, "vdW-DF2": -3.01, "RPBE": -2.54}}, "in_r²SCAN+rVV10": {"geometry": {"about": "A bond here is a distance within 0.4 Å of the sum of two covalent radii, or 0.3 Å with H.", "binding": "1 of its O is bonded to 1 Ir of the surface.", "bonds_to_the_surface": {"adsorbate O (which had bonds to 1 H and 1 O) to surface Ir": {"ang": [2.22], "bond_index_ICOBI": [0.24]}}, "height_of_its_lowest_O_over_the_outermost_Ir_ang": 2.26, "its_most_changed_bonds_free_and_adsorbed_ang": {"O–H": [[0.966, 0.985], [0.965, 0.976]], "O–O": [[1.451, 1.461]]}, "angles_free_and_adsorbed_deg": {"at its bonded O": [[100.2], [101.9]]}, "largest_move_in_the_slab_but_for_H_ang": {"Ir": 0.05}, "shortest_distance_to_its_periodic_images_ang": 8.54}, "parts_of_the_energy_eV": {"straining_the_slab": 0.03, "straining_the_adsorbate": 0.02, "joining_the_two_in_those_shapes": -0.84}, "rVV10's_term_within_the_whole_eV": -0.23, "bader_charges_e": {"net_on_the_adsorbate's_atoms": 0.02, "at_its_closest_bonds_before_and_after": {"adsorbate O (which had bonds to 1 H and 1 O)": [-0.57, -0.6], "surface Ir": [-0.07, 0.1]}}, "dipole_of_the_free_adsorbate_debye": 1.75, "work_function_clean_and_covered_eV": [5.63, 5.51], "d_band_centre_of_the_clean_site_from_the_fermi_level_eV": {"Ir": -2.32}, "vibrations": {"about": "Harmonic and unscaled. The slab is fixed. Modes against the surface are rough, and those under 100 cm⁻¹ aren't listed.", "free_per_cm": [3758, 3757, 1439, 1333, 942, 377], "adsorbed_per_cm": [3594, 3365, 1417, 1283, 819, 620, 316, 238, 183, 105], "change_of_zero_point_energy_on_adsorption_eV": 0.03}, "structure": {"about": "In Å, from the slab's nearest atom, with z along the outward normal.", "cell_ang": [[10.844, 0.0, 0.0], [-5.422, 9.391, 0.0], [0.0, 0.0, 24.0]], "adsorbate": ["O -0.11 0.00 2.21", "O 1.02 0.57 2.94", "H -0.81 0.65 2.39", "H 1.51 1.01 2.20"], "nearest_atoms_of_the_slab": ["Ir 0.00 0.00 0.00", "Ir 1.36 2.37 -0.05", "Ir 2.73 0.00 -0.05", "Ir -1.37 2.38 -0.05", "Ir -2.73 0.01 -0.05", "Ir -1.37 -2.35 -0.05", "Ir 1.36 -2.36 -0.05", "Ir 4.06 2.36 -0.05", "Ir 1.35 0.79 -2.20", "Ir -4.07 2.36 -0.05"]}}, "as_the_other_functionals_relaxed_it": {"rev-vdW-DF2": {"lattice_longer_by_percent": 0.6, "bond_from_its_O_to_Ir_ang": 2.24}, "vdW-DF2": {"lattice_longer_by_percent": 4.0, "bond_from_its_O_to_Ir_ang": 2.33}, "RPBE": {"lattice_longer_by_percent": 1.4, "bond_from_its_O_to_Ir_ang": 2.4}}, "orbital_levels_from_the_vacuum_eV": {"about": "An empty level within 1.2 eV of the vacuum is left out.", "r²SCAN+rVV10": {"free_adsorbate": {"highest_filled": -6.84}}}, "runs_below": "They are those on the slab with its adsorbate, and any that ran out of memory. The references' had like inputs, and are left out with their warnings. The first steps were stopped after six on purpose, which the DFT code can call a failure.", "run_times": ["relaxations with a learned potential, and not DFT (68 atoms): 20 s on one shared H100.", "search for poses with the learned potential PET-MAD-S 1.6.0 and D3 (68 atoms): 518 s on 16 vCPUs (Intel Xeon).", "r²SCAN+rVV10 first steps from several poses in the DFT code, 3 runs (68 atoms): 309 to 1,687 s each on 8 vCPUs (Intel Xeon).", "r²SCAN+rVV10 relaxation, 4 runs (68 atoms): 70 to 379 s each on 8 vCPUs (AMD EPYC, Intel Xeon).", "r²SCAN+rVV10 forces at displaced structures, for vibrations, in the DFT code (68 atoms): 1,248 s on 8 vCPUs (AMD EPYC).", "r²SCAN+rVV10 single point, 2 runs (68 atoms): 319 to 609 s each on 8 vCPUs (AMD EPYC).", "rev-vdW-DF2 relaxation, 2 runs (68 atoms): 210 to 278 s each on 8 vCPUs (Intel Xeon).", "rev-vdW-DF2 single point, 2 runs (68 atoms): 119 to 160 s each on 8 vCPUs (Intel Xeon).", "vdW-DF2 relaxation, 2 runs (68 atoms): 150 to 233 s each on 8 vCPUs (AMD EPYC).", "vdW-DF2 single point, 2 runs (68 atoms): 122 to 133 s each on 8 vCPUs (AMD EPYC, Intel Xeon).", "RPBE relaxation, 2 runs (68 atoms): 160 to 348 s each on 8 vCPUs (AMD EPYC, Intel Xeon).", "RPBE single point, 2 runs (68 atoms): 140 to 235 s each on 8 vCPUs (Intel Xeon)."]}